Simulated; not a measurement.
{"film": "amorphous In–Ga–Zn oxide (In:Ga:Zn = 5:1:3)", "defect": "one added H", "series": "Added H atoms in amorphous In–Ga–Zn oxide (In:Ga:Zn = 5:1:3), from site to site", "method": "Plane-wave PAW DFT in our DFT code, at the one k-point (¼, ¼, ¼) and at the film's own fixed lattice. r²SCAN found the structures, with the middle of a smooth cutoff at 330 eV in the searches and then at 540 eV. HSE06, DD-PBE0 and HISS are single points at those structures, at 510 eV. DD-PBE0 has 1/ε∞ = 0.255 of exact exchange, by the film's calculated ε∞, and HISS is a double range-separated hybrid. An even number of electrons was relaxed without spin, and then tested for a lower magnetic state in r²SCAN, but in the hybrids only at saddles with a narrow gap. \"HSE06, relaxed\" is no single point, but has each structure converged again in HSE06. At each charge DFT relaxed starting structures about the site, and for a full shell that stayed there a learned potential proposed more. The lowest form at the site was taken, which needn't be the lowest in the cell. Where hops were searched, it then settled, step by step, into any lower minimum that it reaches with its electrons kept, either over less than 0.2 eV or, if that minimum is no hop away, by a way no higher than its lowest hop. Values are for the settled form unless they say otherwise. H was searched throughout one sphere, of radius 3.5 Å about an O, so its forms lie at different places. At +1 it's a hydroxyl. At −1 it was searched as H⁻ on metal, and separately as a hydroxyl beside two electrons that metals trap within 4.2 Å of the H, and a level takes the lower of those in each method unless it says otherwise. That second search mostly began by drawing two metals together as the O between them made way. It had no learned potential, hops or settling, so how fast its form arises is unknown, and charge 0 wasn't started from it. A hop moves an O or H by over 1.5 Å to another site, or changes what an H is bonded to. It keeps any trapped electrons at every minimum and saddle on its way, and in r²SCAN has a barrier back of at least 0.15 eV. Its barrier is r²SCAN's highest saddle over the start, with no zero-point energy or correction for images. Where it has several, those within 0.1 eV of that one were tested too, and some lower ones, as where its prefactor is large. Its rate adds the waiting time over any of them that lengthens the wait by a quarter or more in some method. An untested one may still be the slowest. A rate is along that one way, and counts no time in any minimum but the start. A hop's end may fall further. A single hop may be undone, so these aren't the activation energies of diffusion. Climbing-image nudged elastic bands (NEBs) ran towards the likeliest neighbouring minima. A saddle was sought at each hump, and any that converged was relaxed down both sides, until saddles, or NEBs with no hump, joined the two ends, or a few rounds had run. The lowest hops found are given, with each sort of end in turn. Rates are from harmonic transition-state theory with quantum modes and no thermal expansion, times Skodje and Truhlar's tunnelling factor for a parabolic barrier. A prefactor is one saddle's rate divided by exp(−barrier/kT), so it includes the zero-point energy, which the barrier leaves out. Every method's rate has r²SCAN's prefactor, in which any other mode within 15 cm⁻¹ of zero counts as 15. The modes are the whole cell's, at the lower cutoff. Structures and charges are r²SCAN's. In, Ga and Zn count as bonded to O within 2.65, 2.35 and 2.5 Å, and to H within 2.45, 2.2 and 2.25. A bond to O is broken or made if it passes that by 0.15 Å on both sides. Coordinates are in Å from the O, the vacant site, the H or the middle of two H.", "film's_making": "The film is modelled by 6 cubic, periodic and stoichiometric cells of 168 atoms, with no surface and no hydrogen of their own. A learned potential cooled each from a melt, at 10 K/ps from 1,900 to 700 K, at no pressure. 2 more of this film's cells were dropped for beginning to crystallise. r²SCAN relaxed the cells to zero pressure, though a cube keeps a shear stress of about 1 GPa, and aged them: it put a vacancy (neutral, and +2) or a proton at each O, or a hydride beside each metal atom, relaxed, undid that and relaxed again, and kept any form that was over 0.04 eV lower with no O–O or metal–metal bond. A wider search can still find lower ones. A sputtered or ALD film isn't made so, and its structure may differ.", "known_errors": "At 34 sites r²SCAN's search was repeated with twice the effort and another seed. Of their 50 lowest barriers, 37 stayed within 0.05 eV. The rest moved by a median of 24%, and three several-fold, mostly as the defect began in another form. At the full cutoff and with opposite finite differences, 12 hops' r²SCAN prefactors moved by 0.08 of a decade (root mean square; 20%), but the harmonic approximation itself wasn't tested. Converged again in cells eight times as large, in r²SCAN at the lower cutoff, 61 barriers moved by 0.10 eV (root mean square; 12% of their mean), and most where the defect rearranges the film widely. Nine more had saddles whose filled level lay over r²SCAN's conduction edge or within 0.3 eV of it, and at least four of those ionised. Even with their electrons kept at the defect, the nine fell by 25% on average (17% in HSE06 at those structures), and two by over 75%. At the same structures, 31 r²SCAN barriers differed in VASP by 0.05 eV (root mean square; 6%). Against the RPA at the same structures, 36 barriers of defects with H were on average 12% lower in r²SCAN, and 7 to 8% in HSE06 and DD-PBE0, while HISS's scattered by 12%. For 24 of bare vacancies, the root mean square difference was 5% in HSE06 and DD-PBE0, 10% in r²SCAN and 14% in HISS. ", "lab_check": "We found no measurement of single hops in a film, or of H⁻'s, so only H⁺'s long-range diffusion was tested. For H⁺ in crystalline In₂O₃, HSE06's diffusivity at 450 °C was 6 times the measured one, within our bar of 30 times, but its activation energy was 44% (0.21 eV) too high, which misses our bar of 25%. In amorphous InGaZnO₄, HSE06's diffusivity (a geometric mean of eight cells) was off from four measured ones by a factor of 12 (from the logarithms' root mean square), within the bar of 30, being about 12 times too low at 100 °C and 19 times too high at 400. Its activation energy was 54% (0.44 eV) over the slope through those four, which misses the bar of 25%, and the other methods' were 46 to 68% over. The search was widened after the first comparison, in which HSE06 had a factor of 14 and 61%. The four are from one study, by way of a later paper's figure, of films rich in H whose ratio we took to be 1:1:1, and don't lie on one line: deuterium's slope up to 200 °C is 0.89 eV, and H's from 300 °C is 1.29. In crystalline ZnO, where we set no bar as measured slopes disagree, HSE06's diffusivity at 300 °C was about 85 times two measured ones, which traps may lower. Models of films' anneals and transistors' drift that were built on like calculations have missed their tests against measurements.", "cell": {"atoms": "In40 Ga8 Zn24 O96", "side_Å": 13.02, "film's_density_g/cm³": 6.31}, "site": "cell 4, site 110, an O that was chosen at random, apart from its cell's others", "charges": [{"charge": "+1", "start": {"hydrogen_is": "a hydroxyl", "hydrogen": [{"nearest_O_Å": 1.003, "next_O_Å": 1.64, "between_those_O_Å": 2.62, "nearest_O's_metals": "In at 2.16 Å (6 O), In at 2.17 Å (6 O), In at 2.38 Å (5 O)", "Bader_charge_e": 0.63}]}, "search": "13 relaxations at neighbouring places, 40 NEBs and 50 saddles, after pooling with another search in this cell", "hops": [{"hop": "the proton moves to another O", "saddles_on_the_way": 4, "at_the_highest": "a rearrangement on the way", "H_moves_Å": [2.57], "film's_change": {"furthest_move": "O by 2.13 Å", "move_over_0.5_Å": "8 O and 1 In", "bonds_broken": "6 In–O", "bonds_made": "7 In–O and 1 Zn–O"}, "saddle": {"its_unstable_mode_moves_most": "H", "hydrogen": [{"nearest_O_Å": 0.992, "next_O_Å": 1.82, "between_those_O_Å": 2.68, "nearest_O's_metals": "Zn at 1.92 Å (4 O), In at 2.13 Å (6 O)", "Bader_charge_e": 0.61}], "atoms_within_3.5_Å_of_the_moving_H_xyz": "H 0.00 0.00 0.00; O -0.53 0.48 -0.69; O 1.14 0.27 1.40; In 0.61 2.21 -0.20; Zn -2.33 -0.02 -0.26; O -2.35 -1.26 1.27; O 2.48 -1.42 -0.77; O 1.62 1.63 -1.94; In 1.99 -0.44 -2.47; Zn 1.82 -1.34 2.28; O 1.00 -2.90 1.40; In -1.03 -2.88 1.50; O -2.57 -1.63 -1.56; O -2.30 1.76 1.92", "imaginary_wavenumber_cm⁻¹": 70}, "end": {"hydrogen_is": "a hydroxyl", "hydrogen": [{"nearest_O_Å": 0.984, "next_O_Å": 1.82, "between_those_O_Å": 2.76, "nearest_O's_metals": "Zn at 2.01 Å (4 O), In at 2.11 Å (5 O)", "Bader_charge_e": 0.61}]}, "end_over_the_start_eV": {"r²SCAN": -0.08, "HSE06": -0.16, "DD-PBE0": -0.16, "HISS": -0.22, "HSE06, relaxed": -0.16}, "barrier_eV": {"r²SCAN": 0.75, "HSE06": 0.69, "DD-PBE0": 0.69, "HISS": 0.68, "HSE06, relaxed": 0.68}, "barrier's_range_across_methods": {"eV": 0.08, "percent_of_their_mean": 11}, "zero-point_change_eV": 0.01, "rates": {"100 °C": {"prefactor_THz": 4.3, "log10_of_the_rate_per_second": {"r²SCAN": 2.4, "HSE06": 3.3, "DD-PBE0": 3.3, "HISS": 3.5, "HSE06, relaxed": 3.4}, "range_in_decades": 1.0, "H's_rate_over_D's": 0.9}, "250 °C": {"prefactor_THz": 5.1, "log10_of_the_rate_per_second": {"r²SCAN": 5.4, "HSE06": 6.0, "DD-PBE0": 6.0, "HISS": 6.2, "HSE06, relaxed": 6.1}, "range_in_decades": 0.7, "H's_rate_over_D's": 0.9}, "400 °C": {"prefactor_THz": 5.6, "log10_of_the_rate_per_second": {"r²SCAN": 7.1, "HSE06": 7.6, "DD-PBE0": 7.6, "HISS": 7.7, "HSE06, relaxed": 7.6}, "range_in_decades": 0.6, "H's_rate_over_D's": 1.0}}}, {"hop": "the proton moves to another O", "saddles_on_the_way": 3, "at_the_highest": "H turns on its O", "H_moves_Å": [2.5], "film's_change": {"furthest_move": "O by 2.14 Å", "move_over_0.5_Å": "8 O and 1 In", "bonds_broken": "8 In–O", "bonds_made": "6 In–O and 1 Zn–O"}, "saddle": {"its_unstable_mode_moves_most": "H", "hydrogen": [{"nearest_O_Å": 0.965, "next_O_Å": 2.07, "between_those_O_Å": 2.88, "nearest_O's_metals": "Zn at 1.88 Å (4 O), In at 2.12 Å (5 O)", "Bader_charge_e": 0.58}], "atoms_within_3.5_Å_of_the_moving_H_xyz": "H 0.00 0.00 0.00; O 0.27 0.28 0.88; O -1.20 0.58 -1.58; Zn -1.15 -0.28 1.97; In 1.09 1.22 -1.83; O -1.27 -2.19 0.17; In 1.92 1.31 1.73; O 2.75 1.08 -0.18; In -2.04 -1.55 -1.67; O 0.68 2.95 -0.88; O 2.14 -0.40 -2.43; In -3.06 1.24 -0.44; O -2.93 0.50 1.60; In 3.23 -0.99 -0.76", "imaginary_wavenumber_cm⁻¹": 463}, "end": {"hydrogen_is": "a hydroxyl", "hydrogen": [{"nearest_O_Å": 0.979, "next_O_Å": 1.87, "between_those_O_Å": 2.78, "nearest_O's_metals": "Zn at 1.89 Å (4 O), In at 2.12 Å (5 O)", "Bader_charge_e": 0.6}]}, "end_over_the_start_eV": {"r²SCAN": 0.74, "HSE06": 0.6, "DD-PBE0": 0.6, "HISS": 0.49, "HSE06, relaxed": 0.59}, "barrier_eV": {"r²SCAN": 0.94, "HSE06": 0.85, "DD-PBE0": 0.84, "HISS": 0.76, "HSE06, relaxed": 0.83}, "barrier's_range_across_methods": {"eV": 0.17, "percent_of_their_mean": 21}, "zero-point_change_eV": -0.01, "rates": {"100 °C": {"prefactor_THz": 110.0, "log10_of_the_rate_per_second": {"r²SCAN": 1.4, "HSE06": 2.6, "DD-PBE0": 2.6, "HISS": 3.8, "HSE06, relaxed": 2.8}, "range_in_decades": 2.3, "H's_rate_over_D's": 1.3}, "250 °C": {"prefactor_THz": 140.0, "log10_of_the_rate_per_second": {"r²SCAN": 5.1, "HSE06": 6.0, "DD-PBE0": 6.0, "HISS": 6.8, "HSE06, relaxed": 6.1}, "range_in_decades": 1.7, "H's_rate_over_D's": 1.3}, "400 °C": {"prefactor_THz": 150.0, "log10_of_the_rate_per_second": {"r²SCAN": 7.2, "HSE06": 7.8, "DD-PBE0": 7.9, "HISS": 8.5, "HSE06, relaxed": 7.9}, "range_in_decades": 1.3, "H's_rate_over_D's": 1.2}}}, {"hop": "the proton moves to another O", "saddles_on_the_way": 3, "H_moves_Å": [1.48], "film's_change": {"furthest_move": "O by 2.33 Å", "move_over_0.5_Å": "8 O and 1 Zn", "bonds_broken": "4 In–O and 1 Zn–O", "bonds_made": "3 In–O and 2 Zn–O"}, "saddle": {"its_unstable_mode_moves_most": "H", "hydrogen": [{"nearest_O_Å": 1.229, "next_O_Å": 1.27, "between_those_O_Å": 2.48, "nearest_O's_metals": "In at 2.16 Å (5 O), In at 2.17 Å (5 O), In at 2.34 Å (6 O)", "Bader_charge_e": 0.61}], "atoms_within_3.5_Å_of_the_moving_H_xyz": "H 0.00 0.00 0.00; O -0.75 -0.94 -0.23; O 0.58 1.09 0.26; Zn -0.73 1.14 1.66; In -1.78 -0.45 -2.07; O -1.12 1.70 -2.02; O -0.83 -0.53 2.70; In 1.04 2.08 -1.83; In 0.47 -2.65 -1.27; In -2.02 -1.84 1.27; O -0.19 -1.51 -2.94; O 2.39 -1.71 -1.53; O -2.63 1.67 1.28; In 2.14 2.28 1.39", "imaginary_wavenumber_cm⁻¹": 1115}, "end": {"hydrogen_is": "a hydroxyl", "hydrogen": [{"nearest_O_Å": 0.991, "next_O_Å": 1.87, "between_those_O_Å": 2.84, "nearest_O's_metals": "In at 2.18 Å (5 O), In at 2.20 Å (5 O), In at 2.38 Å (6 O)", "Bader_charge_e": 0.61}]}, "end_over_the_start_eV": {"r²SCAN": 0.77, "HSE06": 0.7, "DD-PBE0": 0.7, "HISS": 0.65, "HSE06, relaxed": 0.69}, "barrier_eV": {"r²SCAN": 0.98, "HSE06": 0.95, "DD-PBE0": 0.95, "HISS": 0.98, "HSE06, relaxed": 0.94}, "barrier's_range_across_methods": {"eV": 0.04, "percent_of_their_mean": 4}, "zero-point_change_eV": -0.11, "rates": {"100 °C": {"prefactor_THz": 850.0, "log10_of_the_rate_per_second": {"r²SCAN": 1.7, "HSE06": 2.1, "DD-PBE0": 2.0, "HISS": 1.7, "HSE06, relaxed": 2.2}, "range_in_decades": 0.6, "H's_rate_over_D's": 4.5}, "250 °C": {"prefactor_THz": 260.0, "log10_of_the_rate_per_second": {"r²SCAN": 5.0, "HSE06": 5.3, "DD-PBE0": 5.2, "HISS": 5.0, "HSE06, relaxed": 5.4}, "range_in_decades": 0.4, "H's_rate_over_D's": 2.9}, "400 °C": {"prefactor_THz": 150.0, "log10_of_the_rate_per_second": {"r²SCAN": 6.8, "HSE06": 7.1, "DD-PBE0": 7.0, "HISS": 6.9, "HSE06, relaxed": 7.1}, "range_in_decades": 0.3, "H's_rate_over_D's": 2.3}}}, {"hop": "the proton moves to another O", "saddles_on_the_way": 1, "H_moves_Å": [2.6], "film's_change": {"furthest_move": "Zn by 0.77 Å", "move_over_0.5_Å": "1 Zn", "bonds_broken": "1 Zn–O", "bonds_made": "1 Zn–O"}, "saddle": {"its_unstable_mode_moves_most": "H", "hydrogen": [{"nearest_O_Å": 1.124, "next_O_Å": 1.36, "between_those_O_Å": 2.41, "nearest_O's_metals": "Zn at 1.92 Å (4 O), In at 2.10 Å (5 O), In at 2.31 Å (6 O)", "Bader_charge_e": 0.61}], "atoms_within_3.5_Å_of_the_moving_H_xyz": "H 0.00 0.00 0.00; O 1.11 0.05 -0.14; O -1.21 -0.59 -0.21; In 0.36 -2.13 -0.28; In 1.10 0.46 -2.19; O -0.25 1.27 2.15; O -0.03 -1.87 1.94; In -0.52 2.67 0.55; Zn 2.82 -0.26 0.70; In -1.99 -1.19 1.82; O 0.33 2.60 -1.45; Zn 0.69 -0.29 2.99; O 1.35 -1.79 -2.22; O -2.28 2.34 -0.53; O -0.62 0.69 -3.23; In -2.45 -1.79 -1.61", "imaginary_wavenumber_cm⁻¹": 790}, "end": {"hydrogen_is": "a hydroxyl", "hydrogen": [{"nearest_O_Å": 1.046, "next_O_Å": 1.5, "between_those_O_Å": 2.54, "nearest_O's_metals": "Zn at 1.92 Å (4 O), In at 2.12 Å (5 O), In at 2.27 Å (6 O)", "Bader_charge_e": 0.64}]}, "end_over_the_start_eV": {"r²SCAN": 0.3, "HSE06": 0.34, "DD-PBE0": 0.35, "HISS": 0.44, "HSE06, relaxed": 0.35}, "barrier_eV": {"r²SCAN": 1.07, "HSE06": 1.11, "DD-PBE0": 1.12, "HISS": 1.25, "HSE06, relaxed": 1.1}, "barrier's_range_across_methods": {"eV": 0.17, "percent_of_their_mean": 15}, "zero-point_change_eV": -0.12, "rates": {"100 °C": {"prefactor_THz": 870.0, "log10_of_the_rate_per_second": {"r²SCAN": 0.4, "HSE06": -0.1, "DD-PBE0": -0.2, "HISS": -1.9, "HSE06, relaxed": 0.1}, "range_in_decades": 2.3, "H's_rate_over_D's": 3.4}, "250 °C": {"prefactor_THz": 320.0, "log10_of_the_rate_per_second": {"r²SCAN": 4.2, "HSE06": 3.8, "DD-PBE0": 3.7, "HISS": 2.5, "HSE06, relaxed": 3.9}, "range_in_decades": 1.7, "H's_rate_over_D's": 2.4}, "400 °C": {"prefactor_THz": 200.0, "log10_of_the_rate_per_second": {"r²SCAN": 6.3, "HSE06": 6.0, "DD-PBE0": 5.9, "HISS": 5.0, "HSE06, relaxed": 6.1}, "range_in_decades": 1.3, "H's_rate_over_D's": 2.0}}}]}, {"charge": "−1", "start": {"hydrogen_is": "H on metal", "hydrogen": [{"nearest_O_Å": 2.476, "its_metals": "In at 2.02 Å (5 O), In at 2.03 Å (4 O)", "Bader_charge_e": -0.48}]}, "search": "62 relaxations at neighbouring places, 26 NEBs and 32 saddles", "ionising": "It can give electrons to the conduction band, as it becomes a hydroxyl. In r²SCAN the lowest such way found has its top 0.67 eV over the start. That is only an upper bound, and has no rate, since the band lies well over its true edge at this k-point.", "hops": [{"hop": "H moves among the metals", "saddles_on_the_way": 1, "H_moves_Å": [3.12], "film's_change": {"furthest_move": "O by 0.95 Å", "move_over_0.5_Å": "3 O and 2 In", "bonds_broken": "2 In–O", "bonds_made": "3 In–O"}, "saddle": {"its_unstable_mode_moves_most": "H", "hydrogen": [{"nearest_O_Å": 2.155, "its_metals": "In at 1.76 Å (5 O)", "Bader_charge_e": -0.35}], "atoms_within_3.5_Å_of_the_moving_H_xyz": "H 0.00 0.00 0.00; In -0.72 -1.61 0.11; O 1.72 1.29 0.10; Zn 2.01 -0.47 0.92; O -2.49 -0.16 -0.05; O 1.40 -2.14 0.07; Zn -2.03 1.05 -1.50; Zn -2.46 1.12 1.44; In 1.03 2.74 -1.25; O -1.36 -2.01 2.13; O -0.75 2.19 -2.33; O 1.53 -0.87 2.84; O 2.67 -0.50 -2.17; O -2.04 2.77 0.56", "imaginary_wavenumber_cm⁻¹": 246}, "end": {"hydrogen_is": "H on metal", "hydrogen": [{"nearest_O_Å": 2.576, "its_metals": "In at 1.83 Å (5 O), Zn at 2.19 Å (4 O)", "Bader_charge_e": -0.42}]}, "end_over_the_start_eV": {"r²SCAN": 0.28, "HSE06": 0.39, "DD-PBE0": 0.39, "HISS": 0.56, "HSE06, relaxed": 0.39}, "barrier_eV": {"r²SCAN": 0.46, "HSE06": 0.6, "DD-PBE0": 0.61, "HISS": 0.81, "HSE06, relaxed": 0.59}, "barrier's_range_across_methods": {"eV": 0.35, "percent_of_their_mean": 57}, "zero-point_change_eV": -0.07, "rates": {"100 °C": {"prefactor_THz": 46.0, "log10_of_the_rate_per_second": {"r²SCAN": 7.4, "HSE06": 5.6, "DD-PBE0": 5.5, "HISS": 2.7, "HSE06, relaxed": 5.7}, "range_in_decades": 4.7, "H's_rate_over_D's": 1.2}, "250 °C": {"prefactor_THz": 38.0, "log10_of_the_rate_per_second": {"r²SCAN": 9.1, "HSE06": 7.8, "DD-PBE0": 7.7, "HISS": 5.8, "HSE06, relaxed": 7.9}, "range_in_decades": 3.3, "H's_rate_over_D's": 1.2}, "400 °C": {"prefactor_THz": 35.0, "log10_of_the_rate_per_second": {"r²SCAN": 10.1, "HSE06": 9.1, "DD-PBE0": 9.0, "HISS": 7.5, "HSE06, relaxed": 9.1}, "range_in_decades": 2.6, "H's_rate_over_D's": 1.2}}}, {"hop": "H moves among the metals", "saddles_on_the_way": 1, "H_moves_Å": [3.06], "film's_change": {"furthest_move": "Zn by 0.95 Å", "move_over_0.5_Å": "1 Zn, 4 O and 1 In", "bonds_broken": "1 In–O and 1 Zn–O", "bonds_made": "1 In–O and 1 Zn–O"}, "saddle": {"its_unstable_mode_moves_most": "H", "hydrogen": [{"nearest_O_Å": 2.36, "its_metals": "In at 1.77 Å (4 O)", "Bader_charge_e": -0.38}], "atoms_within_3.5_Å_of_the_moving_H_xyz": "H 0.00 0.00 0.00; In -0.84 0.51 -1.48; O 1.06 -2.03 0.60; O -2.22 0.81 0.31; O 1.23 0.34 -2.11; O 2.04 1.24 0.82; In 1.72 -0.53 1.97; In -1.11 1.47 1.93; In 1.57 -1.67 -1.41; O -0.23 -0.20 2.88; Zn 2.08 1.79 -1.13; Ga -3.08 -0.77 0.46; In -0.62 -3.19 0.35; O -2.20 -0.78 -2.41", "imaginary_wavenumber_cm⁻¹": 246}, "end": {"hydrogen_is": "H on metal", "hydrogen": [{"nearest_O_Å": 2.32, "its_metals": "In at 1.94 Å (5 O), In at 2.12 Å (5 O), In at 2.16 Å (5 O)", "Bader_charge_e": -0.47}]}, "end_over_the_start_eV": {"r²SCAN": 0.76, "HSE06": 0.82, "DD-PBE0": 0.83, "HISS": 0.95, "HSE06, relaxed": 0.82}, "barrier_eV": {"r²SCAN": 1.22, "HSE06": 1.22, "DD-PBE0": 1.22, "HISS": 1.26, "HSE06, relaxed": 1.22}, "barrier's_range_across_methods": {"eV": 0.04, "percent_of_their_mean": 4}, "zero-point_change_eV": 0.0, "rates": {"100 °C": {"prefactor_THz": 8.7, "log10_of_the_rate_per_second": {"r²SCAN": -3.5, "HSE06": -3.6, "DD-PBE0": -3.6, "HISS": -4.1, "HSE06, relaxed": -3.5}, "range_in_decades": 0.6, "H's_rate_over_D's": 1.1}, "250 °C": {"prefactor_THz": 9.8, "log10_of_the_rate_per_second": {"r²SCAN": 1.2, "HSE06": 1.2, "DD-PBE0": 1.2, "HISS": 0.8, "HSE06, relaxed": 1.3}, "range_in_decades": 0.4, "H's_rate_over_D's": 1.1}, "400 °C": {"prefactor_THz": 11.0, "log10_of_the_rate_per_second": {"r²SCAN": 3.9, "HSE06": 3.9, "DD-PBE0": 3.9, "HISS": 3.6, "HSE06, relaxed": 3.9}, "range_in_decades": 0.3, "H's_rate_over_D's": 1.2}}}]}], "note_on_the_runs": "A run of rough relaxations has up to four, with the time of all and the steps of the longest.", "run_times": ["rough r²SCAN relaxations of a search, in our DFT code, 22 runs (169 atoms): 87 to 849 s each on 8 vCPUs (AMD EPYC, Intel Xeon).", "rough r²SCAN bands, with their saddles and descents, in our DFT code, 66 runs (169 atoms): 75 to 1,725 s each on 8 vCPUs (AMD EPYC, Intel Xeon).", "a rough r²SCAN saddle and its descents, in our DFT code, 2 runs (169 atoms): 551 to 777 s each on 4 vCPUs (AMD EPYC 9755, Intel Xeon).", "r²SCAN saddle search and single point, in our DFT code, 7 runs (169 atoms): 190 to 467 s each on 8 vCPUs (AMD EPYC, AMD EPYC 9755).", "single points in HSE06, DD-PBE0, HISS, with the search for lower states, in our DFT code, 2 runs (169 atoms): 39 to 42 s each on one H100.", "HSE06 saddle search and single point, in our DFT code (169 atoms): 32 s on one H100.", "r²SCAN relaxation and single point, in our DFT code, 6 runs (169 atoms): 158 to 404 s each on 8 vCPUs (AMD EPYC, AMD EPYC 9755).", "HSE06 relaxation and single point, in our DFT code (169 atoms): 24 s on one H100.", "the whole cell's rough r²SCAN force constants, by finite differences, in our DFT code, 4 runs (169 atoms): 192 to 205 s each on one H100.", "single points in HSE06, DD-PBE0, HISS, with the search for lower states, in our DFT code, 10 runs (169 atoms): 634 to 976 s each on 16 vCPUs (AMD EPYC, Intel Xeon).", "HSE06 saddle search and single point, in our DFT code, 5 runs (169 atoms): 642 to 1,428 s each on 16 vCPUs (AMD EPYC, Intel Xeon).", "HSE06 relaxation and single point, in our DFT code, 5 runs (169 atoms): 345 to 620 s each on 16 vCPUs (AMD EPYC, Intel Xeon).", "the whole cell's rough r²SCAN force constants, by finite differences, in our DFT code, 6 runs (169 atoms): 178 to 189 s each on one H200.", "single points in r²SCAN, HSE06, DD-PBE0, HISS, with the search for lower states, in our DFT code, 4 runs (169 atoms): 41 to 55 s each on one H100."]}